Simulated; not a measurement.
{"step": "SiH3CH3* → SiH2CH3* + H*", "covered_by": "Br*, 12 in the cell, or 8.8 a nm²", "face": "C54-TiSi₂(111)", "about": "Part of a network of reactions for the thermal atomic layer deposition of TiSi2 on itself. The slab was cut from the crystal at rev-vdW-DF2's lattice (a = 4.805, b = 8.267, c = 8.541 Å), and is 6.9 Å thick, with its lowest 42% of atoms held and Si outermost. In rev-vdW-DF2 it had the lowest surface energy of 26 endings of 9 low-index faces that aren't polar, each in its smallest cell, at chemical potentials midway between those of the film's equilibria with its two neighbouring solids. In rev-vdW-DF2's tests of this slab with Cl, CO and an adatom, a finer k-mesh than the energies' moved an energy of adsorption by up to 0.01 eV (1.1%), a wider cell (where the site was the same) by 0.006 eV (0.5%), and more held layers by 0.04 eV (3.5%), where the percentages are of those energies' mean size. The film is taken to be this form of the crystal, though it may grow in another, or be amorphous.", "method": "Plane-wave PAW DFT in our DFT code. rev-vdW-DF2 made the structures and vibrations, from starts that learned potentials proposed, and r²SCAN+rVV10, optB88-vdW and RPBE are single points on those structures. optB88-vdW is close kin to rev-vdW-DF2, so their agreement shows little. RPBE has no dispersion, so it binds large fragments too weakly, to the slab and to each other. A star marks what is adsorbed. Energies are electronic, with no zero-point energy unless they say so. PET-MAD ran with D3 dispersion. The slab is Ti24Si48, with its lowest 30 atoms held, in a cell of 1.36 nm² by 25 Å, with a dipole correction. Its k-mesh is 2×2 shifted for structures and 3×3 for energies, which are extrapolated from a Gaussian smearing of 0.2 eV. Each energy had a search for lower electronic states. rev-vdW-DF2's also tested for a magnet, and the other methods have spin only where it found one. In a bond or a structure the slab's atoms are marked (s) and the layer's (l), and z is from the slab's highest atom under the layer alone. Atoms count as bonded within 1.22 times the sum of their covalent radii plus 0.1 Å, and hollows of different stacking aren't told apart. Wavenumbers are with the slab held still, so by the reduced mass the stretch of a bond to one of its atoms is too low, by up to about half where that atom is much the lighter. The layer is held still too, so the stretch of a heavy atom's bond to one of its light atoms can be several times too low. The layer's copies are spectators, and whatever the equation names is added to them. Every structure has that same count, which stay whole on the slab but are arranged anew, and its energy is taken against the layer alone, as its own search arranged it, which needn't be the lowest way. What is added can squeeze the spectators into the rest of a small cell, which can cost more than on a wide face at this coverage. Only a metal atom that is added, bare or in a complex, may bond to spectators, and not if one of its ligands is their like. Any other bond to one counts as another species, and so as another step. Whether such a layer would form, or last at a process's temperature, isn't tested here. Each reactant and product is at its lowest found, in a cell of its own with the whole layer. But SiH3CH3* was sought by landing the free molecule, so a lower form may lie behind a barrier. A path may pass through such a form, and the values still count from the given one.", "the_layer_alone_in_rev-vdW-DF2": {"copies_by_their_bonds": {"Br to 1 Si and 1 Ti": 5, "Br to 1 Si": 4, "Br to 1 Si and 2 Ti": 2, "Br to 2 Si and 1 Ti": 1}, "it_rebuilds_the_face": "It moves atoms of the slab by up to about 1.8 Å."}, "search": "The learned potential PET-MAD began 18 scans and 40 guesses with the bonds half made, tried tops in 80 further arrangements of the spectators, and refined the lowest. DFT tried 2 of its lowest paths, and a lower one may exist. Moves between sites, of the spectators too, are taken to be faster than the step.", "known_errors": ["Against 15 barriers of small molecules on Ru, Rh, Ir and NiAl, derived from measurements (three are those of functionals that match molecular beams, one of them RPBE), the mean absolute error was 0.41 eV (46% of the mean size) in rev-vdW-DF2, 0.50 (55%) in r²SCAN+rVV10, 0.35 (39%) in optB88-vdW and 0.16 (18%) in RPBE. On average rev-vdW-DF2 put the 7 from the gas 0.56 eV (77%) too low, the 5 splittings on the surface 0.29 eV (31%) too low and the 3 recombinations 0.28 eV (22%) too high. In rev-vdW-DF2, 29 differences between them of over 0.2 eV (0.87 on average) were 58% off, and 86% had the right sign. So rev-vdW-DF2 missed our pass mark (0.2 eV and 25%, with differences under 50% off and 85% right in sign). RPBE met it. Trends between faces are barely tested. No measured case had a halogen, a precursor or a large ligand, or was on Mo or a silicide.", "That check is of clean faces. Among spectators only two values were checked, water's binding among O on Ru and CO's barrier to burning among O on Rh (with 0.44 of a layer, against the measured 0.5), and the mean absolute error was 0.18 eV (20% of the mean size) in rev-vdW-DF2, 0.33 (37%) in r²SCAN+rVV10, 0.18 (21%) in optB88-vdW and 0.27 (30%) in RPBE. These are too few for a pass.", "A lower arrangement may exist. A fragment that is no step's reactant has seldom had such a start.", "Of 161 random states and tops on covered faces, a search twice as long from another seed found one lower by over 0.1 eV for 29 (18%), by 1.12 eV at most, and only a higher one for 25. It found one for 1 of the 2 that had none.", "In 14 random cases with no spin in the narrower cells, VASP's r²SCAN+rVV10 gave the saddles' heights over their two ends within 0.008 eV of this program's on average (1.0% of their mean size), and 0.04 eV at worst."], "outcome": "The top is a saddle that was converged on DFT's forces, with a negative curvature along its mode. DFT relaxations from its two sides gave the structures before and after it. Those could stop at 0.05 eV/Å, so either may be a shelf and no true minimum.", "top_above_the_reactants_eV": {"covered": {"rev-vdW-DF2": 0.96, "r²SCAN+rVV10": 1.06, "optB88-vdW": 1.07, "RPBE": 1.69, "range": "0.73 eV, 61% of their mean size (0.11 eV without RPBE)"}}, "top_above_the_free_molecule_eV": {"covered": {"r²SCAN+rVV10": 0.79, "RPBE": 1.82, "signs": "agree"}}, "top_above_the_products_eV": {"covered": {"rev-vdW-DF2": 1.03, "r²SCAN+rVV10": 0.96, "optB88-vdW": 0.99, "RPBE": 1.02, "range": "0.07 eV, 7% of their mean size (0.07 eV without RPBE)"}}, "reaction_energy_eV": {"covered": {"rev-vdW-DF2": -0.06, "r²SCAN+rVV10": 0.1, "optB88-vdW": 0.08, "RPBE": 0.67, "range": "0.73 eV, 321% of their mean size (0.16 eV without RPBE)", "signs": "differ"}, "clean": {"rev-vdW-DF2": -0.37, "r²SCAN+rVV10": -0.41, "optB88-vdW": -0.31, "RPBE": -0.3}}, "rates": {"about": "By transition-state theory, at kT/h over the highest in free energy of the top and the two sides, with no tunnelling, diffusion or count of equivalent paths. Where two fragments meet, a constant is per site, and is to be multiplied by both coverages. The adsorbate's atoms vibrate harmonically on a rigid slab, with imaginary modes and those under 50 cm⁻¹ raised to that, which understates the entropy of what is loosely bound. They leave out the layer's own vibrations and the entropy of its arrangements.", "°C": [200, 300, 400], "forward": {"rev-vdW-DF2_zero_point_change_to_the_top_eV": -0.05, "rev-vdW-DF2_prefactor_over_the_top_at_300_°C_per_s": "5.5e+10", "log10_rate_constant_per_s": {"rev-vdW-DF2": [1.1, 2.7, 3.9], "r²SCAN+rVV10": [0.0, 1.9, 3.2], "optB88-vdW": [0.0, 1.8, 3.2], "RPBE": [-6.7, -3.7, -1.5], "range": [7.8, 6.4, 5.4], "range_without_RPBE": [1.1, 0.9, 0.7]}}, "backward": {"rev-vdW-DF2_zero_point_change_to_the_top_eV": -0.08, "rev-vdW-DF2_prefactor_over_the_top_at_300_°C_per_s": "1.1e+13", "log10_rate_constant_per_s": {"rev-vdW-DF2": [2.9, 4.7, 6.0], "r²SCAN+rVV10": [3.5, 5.3, 6.5], "optB88-vdW": [3.2, 5.0, 6.3], "RPBE": [2.9, 4.8, 6.0], "range": [0.6, 0.6, 0.5], "range_without_RPBE": [0.6, 0.6, 0.5]}}, "from_the_gas": {"about": "Of an ideal gas that is trapped at every collision, and then either leaves or takes this step, on 15 sites a nm². It assumes a free way to where the path begins, which may be a ready hole in the layer, so the real chance may be orders of magnitude lower.", "collisions_per_site_and_s_at_10_Pa": [12000.0, 11000.0, 10000.0], "log10_chance_per_collision_if_the_way_in_is_free": {"rev-vdW-DF2": [-11.1, -9.8, -8.7], "r²SCAN+rVV10": [-12.1, -10.5, -9.4], "optB88-vdW": [-11.2, -9.8, -8.8], "RPBE": [-23.2, -19.7, -17.2], "range_without_RPBE": [1.0]}}}, "in_rev-vdW-DF2": {"apart": {"SiH3CH3*": "it lies clear of the slab", "SiH2CH3*": "Si to 1 Si", "H*": "H to 1 Si and 1 Ti"}, "along_the_path": {"before": {"eV_against_the_top_on_the_structures_mesh": -0.9, "parting_Si5–H6_Å": 1.5, "bonded": "it lies clear of the slab"}, "top": {"eV_against_the_top_on_the_structures_mesh": 0.0, "parting_Si5–H6_Å": 1.86, "bonded": "Si to 1 Si; H to 1 Si"}, "after": {"eV_against_the_top_on_the_structures_mesh": -0.64, "parting_Si5–H6_Å": 2.78, "bonded": "Si to 1 Si; H to 1 Si and 1 Ti"}}, "at_the_top": {"bonds_to_the_slab_Å": {"Si5–Si(s)": [2.63], "H6–Si(s)": [1.64]}, "own_bonds_Å": {"C1–H2": 1.1, "C1–H3": 1.1, "C1–H4": 1.1, "C1–Si5": 1.88, "Si5–H6": 1.86, "Si5–H7": 1.49, "Si5–H8": 1.49}, "bader_charge_e": -0.21, "bader_charges_e": {"C1": -0.73, "H2": 0.03, "H3": 0.04, "H4": 0.05, "Si5": 2.3, "H6": -0.63, "H7": -0.63, "H8": -0.64}, "work_function_eV": {"the_layer_alone": 5.2, "with_it": 4.97}, "wavenumbers_cm-1": "723i 93 110 141 156 194 214 442 582 614 680 707 809 839 910 1227 1392 1404 1466 2171 2186 2946 3031 3066", "to_the_nearest_spectators_Å": ["H7–Br(l) 2.82", "H8–Br(l) 2.85", "C1–Br(l) 3.43"], "structure_Å": "C1 0.00 0.00 3.28; H2 -0.16 -0.47 4.26; H3 -0.09 1.09 3.38; H4 1.01 -0.25 2.94; Si5 -1.34 -0.69 2.16; H6 -1.33 -1.48 0.48; H7 -1.67 -2.08 2.54; H8 -2.61 0.10 2.17; Si(s) -1.05 -0.11 -0.39; Br(l) -3.05 -4.45 1.86; Br(l) -4.58 1.71 0.91; Br(l) 1.42 2.05 0.93"}}, "notes": ["SiH3CH3* is bound differently on the clean face (Si to 1 Ti; H to 1 Ti), so the two faces' values are of unlike states.", "The clean face's top is no saddle.", "In RPBE the reactant lies above the free molecule at this structure, so barriers and rates from that state mean little there."], "doubts": ["Some of these results are doubtful; see the notes after them."], "notes_on_the_results": {"doubts": ["SiH3CH3*, with the layer, moves an atom of the slab by about 1.75 Å, so it doesn't simply lie on the face as that was cut.", "In rev-vdW-DF2 1 of 6 starts of SiH3CH3* didn't stay as they were. The lowest of those moved an atom of the surface by 2.5 Å, 0.14 eV below the given state, which may be short-lived.", "SiH2CH3*, with the layer, moves an atom of the slab by about 1.76 Å, so it doesn't simply lie on the face as that was cut.", "In rev-vdW-DF2 2 of 4 starts of SiH2CH3* didn't stay as they were. The lowest of those moved an atom of the surface by 2.4 Å, 0.31 eV below the given state, which may be short-lived.", "H*, with the layer, moves an atom of the slab by about 2.14 Å, so it doesn't simply lie on the face as that was cut.", "The top, with the layer, moves an atom of the slab by about 2.21 Å, so it doesn't simply lie on the face as that was cut.", "The layer itself may not last. In rev-vdW-DF2 a structure of it in which one of the slab's atoms left its site lay 0.65 eV lower, and was set aside."]}, "run_times": ["a search for a fragment's layers with the learned potential PET-MAD (96 atoms): 2,700 s on 16 vCPUs (AMD EPYC).", "anneals by molecular dynamics, and relaxations with a learned potential, and not DFT (84 atoms): 110 s on one shared H100.", "relaxations with a learned potential, and not DFT (84 atoms): 3 s on one shared H100.", "rev-vdW-DF2 relaxation of a slab in our DFT code, 5 runs (84 atoms): 79 to 253 s each on 16 vCPUs (AMD EPYC, Intel Xeon).", "rev-vdW-DF2 single point on a slab in our DFT code, with a search for lower electronic states, 4 runs (84 to 92 atoms): 20 to 773 s each on 16 vCPUs (AMD EPYC, Intel Xeon).", "a search for a fragment's poses with the learned potential PET-MAD (80 atoms): 201 s on 16 vCPUs (AMD EPYC).", "a search for a step's saddles with the learned potential PET-MAD, 2 runs (80 to 92 atoms): 864 to 2,268 s each on 16 vCPUs (AMD EPYC, Intel Xeon).", "a search for a fragment's poses among spectators with the learned potential PET-MAD (92 atoms): 1,407 s on 16 vCPUs (Intel Xeon).", "rev-vdW-DF2 search for a saddle and its ends in our DFT code, with the learned potential PET-MAD choosing the steps (92 atoms): 699 s on 16 vCPUs (Intel Xeon).", "r²SCAN+rVV10 single point on a slab in our DFT code, with a search for lower electronic states, 2 runs (84 to 92 atoms): 189 to 221 s each on 16 vCPUs (AMD EPYC, Intel Xeon).", "optB88-vdW single point on a slab in our DFT code, with a search for lower electronic states, 2 runs (84 to 92 atoms): 37 to 135 s each on 16 vCPUs (AMD EPYC, Intel Xeon).", "RPBE single point on a slab in our DFT code, with a search for lower electronic states, 2 runs (84 to 92 atoms): 41 to 42 s each on 16 vCPUs (AMD EPYC).", "rev-vdW-DF2 force constants of an adsorbate by finite differences in our DFT code, 2 runs (92 atoms): 325 to 493 s each on 16 vCPUs (Intel Xeon)."]}